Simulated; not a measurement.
{"formula": "Co2FeGe", "space_group": "Fm-3m", "property": "relaxed structure and ground state", "method": {"name": "vdW-DF-cx", "program": "VASP 6.6.1", "in_general": "The crystal is relaxed with density functional theory in VASP, a plane-wave PAW code, using vdW-DF-cx, a nonlocal van der Waals functional, with spin. DFT starts from a learned potential's guess (PET-MAD or PET-OMat) where that lies near the starting structure, and from the starting structure too where the guess goes far. A few collinear magnetic orders are tried wherever a moment survives, and the relaxation keeps the starting symmetry unless such an order lowers it. All this is at 0 K, for perfectly ordered crystals, without zero-point energy, spin–orbit coupling or a Hubbard U. VASP gives the energies, forces and stresses, and our own optimiser moves the atoms and the cell, with the stress corrected for the finite cutoff.", "caveats": ["This functional's exchange is a GGA's, which makes a magnetic insulator's gap far too narrow, or closes it. In our test rev-vdW-DF2 gave NiCl₂ 1.0 eV, where HSE06 gave 4.2."]}, "notes": ["This functional's exchange is a GGA's, which makes a magnetic insulator's gap far too narrow, or closes it. In our test rev-vdW-DF2 gave NiCl₂ 1.0 eV, where HSE06 gave 4.2."], "values": {"volume_Å3_per_atom": 11.36, "density_g_per_cm3": 9.0, "formation_energy_eV_per_atom": -0.176, "band_gap_eV": 0.0, "magnetic_order": "ferromagnetic", "net_spin_moment_μB_per_formula_unit": 5.47, "largest_atomic_spin_moment_μB": 2.79}, "structure": {"cell": {"a": 5.664}, "sites": [["Co", "8c", 0.25, 0.25, 0.25], ["Fe", "4a", 0, 0, 0], ["Ge", "4b", 0.5, 0.5, 0.5]], "relaxed_in": "vdW-DF-cx", "starting_structure": "a calculated one from the Materials Project", "before_relaxation": {"space_group": "Fm-3m", "cell": {"a": 5.703}, "sites": [["Co", "8c", 0.25, 0.25, 0.25], ["Fe", "4a", 0, 0, 0], ["Ge", "4b", 0.5, 0.5, 0.5]]}}, "notes_on_the_results": {"notes": ["Relaxed Co₂FeGe: space group Fm-3m, 4 atoms in the primitive cell, 11.36 Å³ per atom, 9.00 g/cm³", "Neighbours: Co has 4 Ge at 2.45 Å, 4 Fe at 2.45 Å and 6 Co at 2.83 Å. Fe has 8 Co at 2.45 Å and 6 Ge at 2.83 Å. Ge has 8 Co at 2.45 Å and 6 Fe at 2.83 Å.", "Formation energy: −0.176 eV per atom, from ferromagnetic hcp Co (space group P6_3/mmc), ferromagnetic bcc Fe (space group Im-3m) and Ge (space group Fd-3m).", "Magnetism: ferromagnetic, with a net moment of 5.47 μB per formula unit (μ₀M = 1.404 T). The moments within atomic spheres, whose radii are about 0.4 of each atom's shortest bond and so grow with it, are Co 1.35, Fe 2.79 μB.", "This is the lowest state found from nine collinear starts. On the structure relaxed from parallel spins, rougher runs with fewer k-points give the states these energies in meV per Co or Fe atom, by the share of pairs that are opposed: parallel, 0; 1/4 of Co–Fe at 2.45 Å and 1/3 of Co–Co at 2.83 Å (1.0 μB on Co), +74; 1/4 of Co–Fe at 2.45 Å and half of Co–Co at 2.83 Å (0.9 μB on Co), +86. With each relaxed and with the full k-points, the best other state of short period lies 78 meV per Co or Fe atom higher. An order that turns over less often, as with two layers up and two down, or unevenly, as with one spin in four, lies closer to parallel spins, at +60 meV per Co or Fe atom with the full k-points, but isn't counted as the best other state. The list leaves out further states, from +126 up.", "Band gap (vdW-DF-cx): none, so it is a metal. The density of states at the Fermi level, averaged over about 0.1 eV, is 0.86 per eV per atom. Its spin polarisation is 56%, in favour of the minority spin."]}, "run_times": {"this_calculation": ["VASP, vdW-DF-cx single point, 10 runs: from 25 s (4 atoms, 8×8×8 k-mesh, light settings) to 4.0 min (8 atoms, 500 k-points, spin-polarised) on 16 vCPUs, summing to 18 min.", "VASP, vdW-DF-cx single point, 2 runs (16 atoms, spin-polarised): 5.0 min (128 k-points, light settings) and 12 min (240 k-points) on 32 vCPUs (AMD EPYC).", "The learned potential PET-OMat, finite-difference Hessian to precondition DFT's relaxation, 6 runs: from 7 s (16 atoms) to 12 s (8 atoms) on 4 vCPUs, summing to 62 s.", "VASP, vdW-DF-cx relaxation, 4 runs (spin-polarised): from 1.8 min (4 atoms, 432 k-points, 3 steps) to 16 min (8 atoms, 216 k-points, 6 steps) on 16 vCPUs, summing to 30 min.", "VASP, vdW-DF-cx relaxation, 2 runs (16 atoms, spin-polarised): 23 min (108 k-points, 6 steps) and 45 min (240 k-points, 7 steps) on 32 vCPUs (AMD EPYC).", "VASP, vdW-DF-cx single point with band energies (4 atoms, 13×13×13 k-mesh, bands at 96 k-points, spin-polarised): 1.9 min on 16 vCPUs (AMD EPYC).", "Together these used 58 vCPU-hours."]}}